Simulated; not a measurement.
{"formula": "RbCrP2Se4S3", "space_group": "C2", "property": "orbital make-up of the electronic states", "method": {"name": "r²SCAN+rVV10, with Löwdin's projections of the states", "program": "our DFT code", "known_error": "In our tests on 61 crystals, our DFT code and VASP agreed within 0.05 eV on a centre and 1 point on a share nine times in ten, but another choice of orbitals often changes a share by 10 to 60% of itself, and typically moves a centre by 0.1 eV, or by 0.3 for an early metal's d and 0.7 for a metal's p."}, "notes": ["Our DFT code projects the states on free atoms' orbitals, made orthogonal by Löwdin's method, and our own script averages over energy, so counts and shares are approximate.", "A shell's centre is the mean energy of the middle 80% of its filled states, over all its element's atoms, and its marks are the means around their 10% and 90% points. Its count includes its share of the bonds, so a formally empty shell has one too.", "Energies are from the valence-band top, and states are counted down to −17 eV. A shell may have gaps between its marks, so its centre is a mean and needn't be a level. Weight in a distant band can pull a mark far out, and the centre too.", "The shares of the highest filled and the lowest empty state are means over any states that are degenerate with them. Those within 0.3 eV can differ, since a flatter band nearby can outweigh that state.", "The rest of the states lies in shells that aren't named, such as most elements' outer s, or in no orbital, as between the atoms. Most metals' empty p shells aren't projected on, so their neighbours' counts and shares take in part of that weight.", "These states are calculated without spin–orbit coupling, which would split Rb 4p and Se 4p.", "The remaining notes are on the crystal's structure and ground state.", "Without a U, the gap in r²SCAN+rVV10 of a compound with moments on an open d shell can be several times too narrow.", "r²SCAN+rVV10 can choose the wrong magnetic order, or give one to a crystal that really has none."], "values": {"filled_shells": {"Rb 4p": {"electrons_per_atom": 6.0, "centre_eV": -10.51, "lower_mark_eV": -10.5, "upper_mark_eV": -10.5}, "Cr 3d": {"electrons_per_atom": 4.7, "centre_eV": -1.8, "lower_mark_eV": -4.4, "upper_mark_eV": -0.4}, "P 3p": {"electrons_per_atom": 2.9, "centre_eV": null, "lower_mark_eV": null, "upper_mark_eV": -3.5}, "Se 4p": {"electrons_per_atom": 4.5, "centre_eV": -2.21, "lower_mark_eV": -5.7, "upper_mark_eV": -0.4}, "S 3p": {"electrons_per_atom": 4.5, "centre_eV": -3.01, "lower_mark_eV": -6.9, "upper_mark_eV": -0.8}}, "shares_within_0.3_eV_of_the_valence_band_top_percent": {"Se 4p": 63, "Cr 3d": 17, "S 3p": 15, "P 3p": 1, "the rest": 3}, "shares_within_0.3_eV_of_the_conduction_band_bottom_percent": {"Cr 3d": 44, "Se 4p": 29, "S 3p": 10, "P 3p": 5, "the rest": 13}, "shares_of_the_highest_filled_state_percent": {"Se 4p": 64, "Cr 3d": 16, "S 3p": 16, "the rest": 3}, "shares_of_the_lowest_empty_state_percent": {"Cr 3d": 45, "Se 4p": 28, "S 3p": 9, "P 3p": 6, "the rest": 12}}, "structure": {"cell": {"a": 8.859, "b": 9.838, "c": 6.584, "beta": 99.54}, "sites": [["Rb", "2a", 0, 0, 0], ["Cr", "2b", 0, 0.5749, 0.5], ["P", "4c", 0.1978, 0.2365, 0.5765], ["Se", "4c", 0.1548, 0.6034, 0.2117], ["Se", "4c", 0.1852, 0.7508, 0.6896], ["S", "2b", 0, 0.1088, 0.5], ["S", "4c", 0.148, 0.4073, 0.7211]], "relaxed_in": "r²SCAN+rVV10", "starting_structure": "a calculated one from the Open Quantum Materials Database"}, "ground_state": {"method": "r²SCAN+rVV10", "program": "our DFT code", "energy_above_hull_meV_per_atom": 3, "magnetic_order": "antiferromagnetic"}, "notes_on_the_results": {"notes": ["Part of P 3p lies far down, among the s bands, which pull its lower mark down to −13.3 eV, and can pull its centre too, which comes out at −7.27 eV, so neither is given as a value.", "The highest energy at which Rb 4p holds most of the states is −10.40 eV, and the next band begins 0.70 eV above that."]}, "run_times": {"this_property": ["Our DFT code, r²SCAN+rVV10 single point with density of states (22 atoms, 4×4×4 k-mesh, 7×7×7 k-mesh for the density of states, spin-polarised): 4.0 min on 16 vCPUs (AMD EPYC)."]}}